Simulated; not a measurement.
{"formula": "Li3NbO4", "space_group": "I4/mmm", "property": "point defect", "of": {"defect": "Li vacancy", "site": ["Li", "2a", 0, 0, 0]}, "method": {"name": "r²SCAN supercell at one k-point, searched from several starting structures in PBEsol, corrected for its size, and set against HSE06's band edges", "program": "VASP 6.6.1, with our DFT code for the band edges and the permittivity, and pydefect 0.10.1 for the correction"}, "notes": ["The remaining notes are on the crystal's structure and ground state.", "The gap in r²SCAN is typically 20 to 30% too narrow, by our tests."], "caution": "Some of these results are doubtful; see the notes after them.", "structure": {"cell": {"a": 4.106, "c": 8.456}, "sites": [["Li", "2a", 0, 0, 0], ["Li", "4d", 0, 0.5, 0.25], ["Nb", "2b", 0, 0, 0.5], ["O", "4c", 0, 0.5, 0], ["O", "4e", 0, 0, 0.2741]], "relaxed_in": "r²SCAN", "starting_structure": "a calculated one from the Materials Project"}, "values": {"stable_charges": null, "transition_levels": null, "formation_energy_with_fermi_level_at_valence_band_top_eV": null, "formation_energy_with_fermi_level_in_mid_gap_eV": null}, "ground_state": {"method": "r²SCAN", "program": "our DFT code", "energy_above_hull_meV_per_atom": 62, "magnetic_order": "none"}, "notes_on_the_results": {"notes": ["By its imaginary polar vibration the perfect crystal would distort at 0 K, and these numbers are for the undistorted form.", "Charges from +1 to −1 were calculated, in a supercell of 96 atoms whose images lie 9.7 Å apart. There, at one mean-value k-point, away from Γ, VASP relaxed nine defect structures with PBEsol, and then, with r²SCAN, the best at each charge that the defect held. A relaxation stops, often at its first step in the second functional, once it is predicted to gain under 4 meV more in the first or 8 meV in the second, and that gain is counted. One that runs out of steps may have up to 50 meV left. The size correction (after Kumagai and Oba) uses a static permittivity taken as over 200. In our DFT code's perturbation theory with r²SCAN a polar vibration is imaginary, at 150i cm⁻¹, so the crystal has no static permittivity of its own, and that vibration is taken as real and very soft. Of two sites it is on the one that is lowest at a charge of −1, by 0.63 eV in PBEsol. Its other charges were started only there, and on another site its levels may differ.", "In our DFT code's perturbation theory with r²SCAN a polar vibration at Γ is imaginary, at 150i cm⁻¹, so the crystal would distort, unless zero-point motion or heat holds it. The numbers below are for its undistorted form, and may include some of that distortion's gain. Any correction for the cell's size uses a stand-in for its permittivity. So they are printed only as calculated, and, whatever is said below, none counts as a value.", "The band edges are HSE06's, by our DFT code, 2.6 eV apart. Aligned by the mean electrostatic potential, HSE06's valence-band top lies 0.79 eV below r²SCAN's, and its conduction-band bottom 0.29 eV above r²SCAN's, whose gap is 1.52 eV with the supercell's settings. Unless it is said below, a deep level stays put while those edges move, so its depth changes by that edge's shift.", "The defect's levels aren't settled, since the perfect crystal itself gains by the distortion that the defect sets off.", "What follows is what came out all the same, and none of it is settled. Started from the distortion around one of the defect's states, the perfect supercell falls by 0.13 eV in PBEsol, and each state's energy may hold a gain of that kind. As the Fermi level rises through the gap, the defect's charge goes from 0 to −1. (0/−1) lies 0.81 eV above the valence-band top and 1.80 eV below the conduction-band bottom: its hole traps itself on a single O (one with 4 Li and 1 Nb neighbours). That comes from the closed shell's own orbital, counted from the band edge, which avoids the self-interaction that spreads such a carrier. This level moves with that edge, so HSE06's shift is no part of its depth.", "At a charge of −1, its 6 nearest O (at first 2.05 to 2.32 Å away) move about 0.1 Å outwards. At a charge of 0 the defect has the trapped hole. 70% of its orbital is on one O, with 7% on another O nearby. The first O's bond to Nb, of 1.93 Å, lengthens by 0.26 Å, and its 4 bonds to Li, of 2.01 to 2.08 Å, lengthen by between 0.00 and 0.09 Å. Farther out, one Li at 4.79 Å moves most, by 0.37 Å.", "Formation energy, not settled: 0.90 eV with the Fermi level in mid-gap (1.40 eV at the valence-band top and −0.40 eV at the conduction-band bottom), under the conditions of growth that favour the defect most, with a chemical potential, counted from the element at 0 K, of −2.83 eV for Li, in equilibrium with O₂ gas at 1000 K and 1 bar, solid Li₈Nb₂O₉ from the Materials Project and solid LiNbO₃ from the Materials Project. Under the conditions that favour it least, it costs 1.23 eV more. Where the energy is below zero, the defect would form until it had moved the Fermi level. These energies put the crystal 27 meV per atom above its competing phases of other formulas, which is within the functional's error, so it is taken as level with them, which narrows the chemical potentials' range or fixes them.", "At a charge of 0 the defect can capture an electron from the conduction-band bottom, which frees 1.80 eV. Its luminescence isn't settled, since its levels aren't, so these numbers are only for information. The atoms then move, by 2.4 amu^½ Å in mass-weighted distance, and give 1.30 eV to phonons, so the emission peaks at 0.50 eV. Of that relaxation, 0.41 eV is the correction for the cell's size, mostly for the ions' polarisation beyond it. The motion and its forces are only those within the cell. By the forces that set off that motion, the phonons' mean energy is 66 meV, and so the Huang–Rhys factor is 20. That makes the band 0.69 eV wide at half its height in the cold, and 0.75 eV at 300 K. The two states' parabolas cross 0.05 eV up, which is the classical barrier to capture without light. Any error in HSE06's gap passes into these energies.", "The remaining notes are on the crystal's structure and ground state.", "The crystal lies 62 meV per atom above another structure of this formula, a measured one (COD 2009724) in space group I-43m."], "on_the_method": {"known_error": "This sort of defect wasn't checked systematically, but donors' levels deeper than 0.1 eV were 0.4 eV from measured ones on average, and anion vacancies' 0.6 eV; formation energies were 0.5 eV off for Schottky and Frenkel pairs, nearly all in halides, and a like calculation of neutral oxygen vacancies was 0.8 eV off."}}, "run_times": {"this_property": ["Our DFT code, r²SCAN single point (8 atoms, 128 k-points): 5 s on 4 vCPUs (Intel Xeon).", "Our DFT code, HSE06 single point with band energies (8 atoms, 147 k-points, bands at 3 k-points): 16 s on 16 vCPUs (AMD EPYC).", "Our DFT code, r²SCAN single point with band energies (8 atoms, 245 k-points, bands at 4 k-points): 5 s on 4 vCPUs (Intel Xeon).", "Our DFT code, r²SCAN DFPT Γ-point phonons, permittivity and Born charges with their ground state (8 atoms, 200 k-points, further k-points of its own for the field's response): 13 s on 16 vCPUs (AMD EPYC).", "pydefect, finite-size charge corrections, 16 runs: 1 to 3 s each on 4 vCPUs, summing to 34 s.", "Its runs, timed or not, include those on the perfect crystal, and any on an element, but not those behind its hull of competing phases."]}}